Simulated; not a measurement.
{"formula": "Mn3Cr3Se8", "space_group": "R-3m", "property": "Bader charges", "method": {"name": "r²SCAN, with Bader's analysis of the density", "program": "our DFT code", "known_error": "In our tests on over 100 crystals, our DFT code's and VASP's mean charges of an element differed by 0.01 e in the median, and by about 0.3 e at most, in perchlorates, where our DFT code's match a calculation with all the electrons."}, "notes": ["Sites are numbered by element in the order of the structure's list, and are given only where an element's atoms differ by 0.05 e or more.", "A Bader charge is not an oxidation state: in a salt it's usually smaller, and in an alloy it also counts how the atoms share the space.", "Our own script averages the atoms' charges, and gives any maximum of the density on a bond between two like atoms of a non-metal or metalloid to those atoms.", "Electrons between the atoms, as in an electride, count as an atom's unless the density has a maximum there.", "The remaining notes are on the crystal's structure and ground state.", "Without a U, r²SCAN can turn an insulating sulfide or selenide with moments into a metal, as r²SCAN did GaV₄S₈ in our tests, though most such metals had no gap in HSE06 either.", "r²SCAN can give a metal moments that are too large, or that the real one lacks, and can choose the wrong order."], "caution": "The crystal's structure or ground state is in some doubt; see the notes after the results.", "values": {"mean_charges_e": {"Mn": 1.17, "Cr": 1.28, "Se": -0.92}, "charges_of_unlike_sites_e": {"Mn1": 1.22, "Mn2": 1.15}, "mean_basin_volumes_Å3": {"Mn": 14.1, "Cr": 10.9, "Se": 28.9}}, "structure": {"cell": {"a": 7.555, "c": 18.559}, "sites": [["Mn", "3a", 0, 0, 0], ["Mn", "6c", 0, 0, 0.3752], ["Cr", "9d", 0.5, 0, 0.5], ["Se", "6c", 0, 0, 0.2394], ["Se", "18h", 0.1539, 0.8461, 0.0883]], "relaxed_in": "r²SCAN", "starting_structure": "a calculated one from the Alexandria database"}, "ground_state": {"method": "r²SCAN", "program": "our DFT code", "energy_above_hull_meV_per_atom": 13, "magnetic_order": "ferromagnetic"}, "notes_on_the_results": {"notes": ["The remaining notes are on the crystal's structure and ground state.", "The Mn ions lie on a symmetry axis and, by a rough count from the net moment, may have their d level partly filled, and no run started from a Jahn–Teller distortion that alternates from ion to ion. So r²SCAN could have missed a gap that needs such a distortion, or an order of the orbitals or charges."]}, "run_times": {"this_property": ["Our DFT code, r²SCAN single point with Bader charges (14 atoms, 7×7×7 k-mesh, spin-polarised): 56 s on 16 vCPUs (AMD EPYC)."]}}